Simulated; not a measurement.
{"formula": "Rb2PdBr5", "space_group": "P4/mmm", "property": "magnetic ground state among collinear orders", "method": {"name": "r²SCAN+rVV10", "program": "dft", "known_error": "On oxides and halides that come out as metals without a U in our tests, it told rightly whether a magnet has a net moment or is an antiferromagnet in 25 of 44, and gave moments to 32 of 38 that have no magnetic order. Its competing phases and elements may have used any of our builds. Put on one zero, their energies agreed within 0.13 meV per atom in nine of ten, but about one magnetic run in fifty ended in another state."}, "notes": ["The moments are spins alone, and a site's is that within a sphere whose radius is about 0.4 of its atom's shortest bond.", "Without a U, r²SCAN+rVV10 can turn an insulating oxide or halide with moments into a metal.", "r²SCAN+rVV10 can give a metal moments that are too large, or that the real one lacks, and can choose the wrong order."], "caution": "Some of these results are doubtful; see the notes after them.", "values": {"magnetic_order": "antiferromagnetic", "kind_of_order_is_decided_in_this_method": false, "net_moment_μB_per_formula_unit": 0.0, "site_moments_μB": {"Pd": [0.13, -0.13]}, "list_of_orders": [{"order": "the ground state's order (spins opposed in all of the Pd–Pd pairs at 5.19 Å and all at 7.22 Å)", "energy_meV_per_magnetic_atom": -8.5}, {"order": "spins opposed in all of the Pd–Pd pairs at 5.19 Å and none at 7.22 Å", "energy_meV_per_magnetic_atom": -7.7}, {"order": "spins opposed in all of the Pd–Pd pairs at 5.19 Å and half at 7.22 Å", "energy_meV_per_magnetic_atom": -7.3}, {"order": "no moments", "energy_meV_per_magnetic_atom": 0}]}, "structure": {"cell": {"a": 7.225, "c": 5.211}, "sites": [["Rb", "2e", 0, 0.5, 0.5], ["Pd", "1a", 0, 0, 0], ["Br", "1b", 0, 0, 0.5], ["Br", "4j", 0.2437, 0.2437, 0]], "relaxed_in": "r²SCAN+rVV10", "starting_structure": "a calculated one, made by putting other elements into a structure from the Materials Project or the Crystallography Open Database and relaxing it with the learned potential PET-OMat"}, "ground_state": {"method": "r²SCAN+rVV10", "program": "dft", "energy_above_hull_meV_per_atom": 7}, "notes_on_the_results": {"notes": ["By their coarse meshes of k-points, the list's energies can be several meV off.", "The crystal's relaxation began in space group Cmcm with 16 atoms in the primitive cell, and ended within 0.03 Å of the higher symmetry of space group P4/mmm.", "The magnetic order is undecided, since the lowest states are too close to rank with confidence. The values are for one of them. Spins are opposed in all of the Pd–Pd pairs at 5.21 Å and in all at 7.22 Å. The spins form alternating (111) layers, 3.6 Å apart. The pairs that Br bridges at over 140° are Pd–Br–Pd at 5.21 Å (180°), all opposed.", "This is the lowest state found from ten collinear starts. The list's distances and energies, per Pd, are from rougher runs with fewer k-points, on the structure relaxed from parallel spins. With the two compared states relaxed and with the full k-points, this state lies 3.1 meV per Pd below the state without moments."]}}